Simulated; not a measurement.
{"formula": "Hg2MnCl6", "space_group": "C2/m", "property": "magnetic ordering temperature, exchange couplings and magnons", "method": {"name": "r²SCAN+U+rVV10 (U = 1.7 eV on Mn) fit to collinear orders' energies, with a classical Monte Carlo", "program": "The DFT code and UppASD 6.0.2", "known_error": "On oxides and fluorides with a U it was mostly too low, and came within a quarter of the measured ordering temperature for 7 of 9 in our first test but only 1 of 11 in a second, where it gave 0.1 to 2 times the measured one, and it was far too high for a ferromagnetic iodide."}, "notes": ["These values belong to the calculated collinear order, which may well not be the real one, and another order would have others.", "The couplings are from the energies of collinear orders, with the relaxed crystal held. 14 runs were made, in cells of up to 36 atoms. The k-meshes have 12 to 24 points.", "The magnons are from linear spin-wave theory without anisotropy.", "The Curie–Weiss temperature is much rougher than an ordering temperature, and can have the wrong sign where couplings compete.", "A coupling's neighbours are the number of such pairs that an atom of its first site has, on average.", "With the same couplings, quantum spins S would have mean-field and Curie–Weiss temperatures (S + 1)/S times as large as these classical ones.", "With a U the couplings and magnons may still be too strong. Classical spins order too low, which can hide that in the temperature.", "The values leave out spin–orbit coupling.", "The remaining notes are on the crystal's structure and ground state.", "In our tests on five chlorides and bromides, the gap in r²SCAN with a U was up to 1.5 eV too narrow.", "r²SCAN+U+rVV10 can choose the wrong magnetic order, or give one to a crystal that really has none."], "caution": "Some of these results are doubtful; see the notes after them.", "structure": {"cell": {"a": 13.329, "b": 3.806, "c": 8.903, "beta": 101.25}, "sites": [["Hg", "4i", 0.3292, 0, 0.6755], ["Mn", "2a", 0, 0, 0], ["Cl", "4i", 0.0271, 0, 0.2918], ["Cl", "4i", 0.3112, 0, 0.3635], ["Cl", "4i", 0.3689, 0, 0.9846]], "relaxed_in": "r²SCAN+U+rVV10 (U = 1.7 eV on Mn)", "starting_structure": "a calculated one from the Alexandria database"}, "values": {"neel_temperature_K": 4.2, "mean_field_temperature_K": 10, "curie_weiss_temperature_K": 7.6, "model_keeps_the_order": true, "magnon_bandwidth_meV": 2.2, "fastest_magnon_speed_km_per_s": 0.17, "slowest_magnon_speed_km_per_s": 0.1, "mean_spins_with_what_they_induce_μB": {"Mn": 5.0}, "chief_couplings": [{"pair": "Mn–Mn", "distance_Å": 3.81, "neighbours": 2, "spins": "parallel", "J_meV": 1.28}, {"pair": "Mn–Mn", "distance_Å": 6.93, "neighbours": 4, "spins": "opposed", "J_meV": -0.05}, {"pair": "Mn–Mn", "distance_Å": 7.61, "neighbours": 2, "spins": "parallel", "J_meV": -0.12}, {"pair": "Mn–Mn", "distance_Å": 8.9, "neighbours": 2, "spins": "opposed", "J_meV": -0.06}]}, "ground_state": {"method": "r²SCAN+U+rVV10", "program": "dft", "energy_above_hull_meV_per_atom": 26, "magnetic_order": "antiferromagnetic", "kind_of_order_is_decided_in_this_method": false}, "notes_on_the_results": {"notes": ["They are fitted to E = −Σ J e·e over pairs of unit vectors, so a positive J favours parallel spins. There are 4 couplings, out to 8.9 Å, which take in those of longer bonds. The fit misses the energies by 0.05 meV per spin, where those energies span 2.8 meV per spin. So large a misfit could hide weak couplings that matter, so the results are rough.", "All of one atom's couplings add up to: Mn +2.65 meV. In such a sum each counts as positive where it favours this order. In the model, parallel spins lie 0.34 meV per spin above this order, with the structure held.", "In the model this order is stable against every small turn, so no spiral, canting or other order lies lower.", "The remaining notes are on the crystal's structure and ground state.", "The magnetic order is undecided, since the lowest states are too close to rank with confidence.", "The gap depends on the order: in r²SCAN+U+rVV10 and on the same k-points, another state, with a net moment of 5.0 μB per formula unit, has a gap that is 0.08 eV narrower."]}, "run_times": {"this_property": ["r²SCAN+U+rVV10 single point, 14 runs (spin-polarised): from 6 s (18 atoms, 24 k-points) to 36 s (36 atoms, 12 k-points) on 16 vCPUs, summing to 3.6 min.", "UppASD, classical Heisenberg Monte Carlo temperature scan with the model's ground state and spin waves (2 spins and 10 couplings per cell, supercells of some thousands of spins): 24 s on 16 vCPUs (AMD EPYC).", "Together these used 64 vCPU-minutes."]}}